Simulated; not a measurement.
{"formula": "Ba2SrSn2Sb4", "space_group": "C2/m", "property": "Mössbauer parameters", "of": {"nucleus": "121Sb"}, "method": {"name": "r²SCAN+rVV10", "program": "dft", "known_error": "In our tests its isomer shifts missed 16 measured ones by 0.5 mm/s on average, and its quadrupole couplings missed 83 measured ones of various elements, three of them Sb's, by 10% in the median."}, "notes": ["The parameters are for atoms at rest. Velocities are for the γ ray of 37.13 keV. The coupling is eQVzz, for the ground level's tabulated quadrupole moment Q of −543 mb (Stone, IAEA, INDC(NDS)-0833, 2021). A site's number counts its element's sites in the structure's order.", "The isomer shift is against InSb, from the density at the nucleus by a straight line that is fitted to the measured shifts of 16 sites. In our tests that line put InSb itself at +0.47 mm/s, and not at zero. How well it ranks similar crystals hasn't been tested.", "Spin–orbit coupling is left out, which can move the gradients at and beside Sn and Sb. In our tests it moved some heavy elements' by next to nothing, and Bi's in Bi₂Se₃ by over half.", "Where the asymmetry is near 1, the signs and Vzz's axis say little."], "values": {"sites": {"Sb1": {"isomer_shift_mm_per_s": -0.27, "quadrupole_coupling_mm_per_s": -8.49, "Vzz_1e21_V_per_m2": 19.4, "asymmetry": 0.83, "Vzz_axis": "along b"}, "Sb2": {"isomer_shift_mm_per_s": -0.72, "quadrupole_coupling_mm_per_s": -16.14, "Vzz_1e21_V_per_m2": 36.8, "asymmetry": 0.34, "Vzz_axis": "at 24° to its shortest bond (to Sn)"}}, "mean_isomer_shift_mm_per_s": -0.49}, "structure": {"cell": {"a": 16.598, "b": 5.265, "c": 7.591, "beta": 106.89}, "sites": [["Ba", "4i", 0.1364, 0, 0.5883], ["Sr", "2a", 0, 0, 0], ["Sn", "4i", 0.3354, 0, 0.9795], ["Sb", "4i", 0.2126, 0, 0.2006], ["Sb", "4i", 0.4928, 0, 0.2947]], "relaxed_in": "r²SCAN+rVV10", "starting_structure": "a calculated one from the Alexandria database"}, "ground_state": {"method": "r²SCAN+rVV10", "program": "dft", "energy_above_hull_meV_per_atom": 52, "magnetic_order": "none"}, "notes_on_the_results": {"notes": ["By Löwdin's projections, Sb1's valence shell holds 1.58 s and 3.62 p electrons, of which the p orbital along the axis of Vzz holds 1.05 electrons, and the two across it 1.29 each on average; Sb2's valence shell holds 1.63 s and 3.64 p electrons, of which the p orbital along the axis of Vzz holds 0.94 electrons, and the two across it 1.35 each on average. These counts move charge from anions to cations, so they compare only between sites with like neighbours, and to about 0.03 electron. In our tests such counts followed large changes of a gradient, but not always those of about 10%. In a few test crystals an s electron was worth about −19 mm/s of shift, and a p electron +1."]}, "run_times": {"this_property": ["r²SCAN+rVV10 single point with electric field gradients, 2 runs (9 atoms): 24 s (672 k-points) and 45 s (1,280 k-points) on 16 vCPUs (AMD EPYC).", "r²SCAN+rVV10 single point (9 atoms, 315 k-points): 22 s on 16 vCPUs (AMD EPYC).", "Together these used 24 vCPU-minutes."]}}